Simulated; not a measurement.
{"material": "amorphous Zn₅₈Si₂₉Al₁₃ oxide", "family": "amorphous oxide semiconductors", "design": {"base": "Zn", "second": "Al", "second_percent": 13, "third": "Si", "third_percent": 29, "fourth": null, "fourth_percent": 0}, "nominal_atomic_percent": {"Al": 5.52, "O": 57.54, "Si": 12.31, "Zn": 24.63}, "method": "The learned potential PET-MAD-S 1.6 cooled 6 melts of about 100 atoms (starting temperature 3600 to 4000 K) at 79 to 87 K/ps, with its pressure corrected to DFT's, to 45% of their starting temperature, and then to 300 K in a few ps. r²SCAN+rVV10 then relaxed each glass's atoms and volume at 0 K. Springs kept the hot anions from pairing. So fast a quench leaves more disorder than a real glass has, and the composition may really crystallise or unmix. VASP then calculated the cells in r²SCAN+rVV10 at one k-point, without spin. A cell counts as relaxed if no force is over 0.15 eV/Å. A learned potential proposes how the ions follow a strain or a field, and directions in which it slides are pinned. That can leave one cell's modulus a fifth too high. The moduli are Voigt's averages, an upper bound. Neighbours are counted within 1.32 times the cation's usual distance to its three nearest anions, and their means are over the cations. The mean bond length averages each kind of bond's median. The formation energy is from the elements' crystals and molecules, whose runs had their own cutoff and k-meshes, with no correction. The electrons' responses are plain r²SCAN's. The spectrum is of independent electrons on a finer mesh, with the empty bands raised by HSE06's shift. Tauc's line is fitted where α is 30,000 to 200,000 per cm, and no gap is given where it ends well below the cells' lowest transitions. The index is at 633 nm, from ε∞ in a finite field, with that spectrum's dispersion.", "check_against_measurements": {"summary": "Against measurements on dense films and bulk glasses of oxides and oxynitrides, this method's mean error, and its root-mean-square error in a change, were: density 1% low and 5% (45 cases); Young's modulus 18% low and 21% (29 cases); index 1% high and 3% (34 cases); dielectric constant κ 3% low and 37% (76 cases); Tauc gap 13% low and 23% (31 cases, and 1 with no value). Over amorphous materials of all sorts, they were 1% high and 2% for 50 bond lengths, and 1% high and 13% for 53 coordination numbers. No formation energy or thermal conductivity was compared.", "properties": {"density": {"bar": "met", "least_change_taken_as_resolved": "12%"}, "Young's modulus": {"bar": "missed, with an error in a change of 21% (23% among films), against a bar of 11% and 64% for predicting no change", "least_change_taken_as_resolved": "26%"}, "refractive index": {"bar": "missed, with an error in a change of 4.1% among films, against a bar of 3.5% and 19% for predicting no change", "least_change_taken_as_resolved": "7%"}, "dielectric constant κ": {"bar": "missed, with an error in a change of 37% (45% among films), against a bar of 15% and 90% for predicting no change", "least_change_taken_as_resolved": "57%"}, "mean bond length": {"bar": "missed, with an error in a change of 2.7% among films, against a bar of 2% and 22% for predicting no change", "least_change_taken_as_resolved": "4%"}, "mean coordination number": {"bar": "missed, with an error in a change of 13% (15% among films), against a bar of 10% and 69% for predicting no change", "least_change_taken_as_resolved": "17%"}}}, "density_g_per_cm3": {"mean": 4.097, "standard_error": 0.04, "cells": 6}, "youngs_modulus_gpa": {"mean": 86.008, "standard_error": 3.079, "cells": 6}, "refractive_index": {"mean": 1.754, "standard_error": 0.006, "cells": 4}, "static_dielectric_constant": {"mean": 9.832, "standard_error": 0.302, "cells": 4}, "mean_coordination": {"mean": 4.209, "standard_error": 0.042, "cells": 6}, "mean_bond_length_angstrom": {"mean": 1.863, "standard_error": 0.006, "cells": 6}, "formation_energy_ev_per_atom": {"mean": -2.308, "standard_error": 0.007, "cells": 6}, "reuss_lower_bound_on_youngs_modulus_gpa": 74.68, "neighbours": {"Al": {"O": {"number": 4.412, "median_distance_angstrom": 1.791}}, "O": {"Al": {"number": 0.436, "median_distance_angstrom": 1.791}, "Si": {"number": 0.849, "median_distance_angstrom": 1.631}, "Zn": {"number": 1.823, "median_distance_angstrom": 1.989}}, "Si": {"O": {"number": 4.0, "median_distance_angstrom": 1.631}}, "Zn": {"O": {"number": 4.265, "median_distance_angstrom": 1.989}}}, "notes_on_the_results": {"remarks": ["HSE06's highest filled and lowest empty levels at Γ, which may be a defect's, lie 3.94, 4.04, 3.98, 4.04 eV apart in the cells. It puts the six levels on each side of the gap 1.33 eV further apart, on average, than r²SCAN does.", "No Tauc gap is given, since the fitted line ends below the cells' lowest transitions.", "The cells' own indices are 1.753, 1.738, 1.763, 1.763, and those cells' mean density is 4.143 g/cm³."]}, "run_times": ["melt and quench on the learned potential PET-MAD-S 1.6 (with VASP's single points, to correct its pressure), 6 runs (99 to 101 atoms): 1,562 to 3,912 s each on 16 vCPUs (AMD EPYC, Intel Xeon).", "r²SCAN+rVV10 relaxation in VASP, 6 runs (99 to 101 atoms): 711 to 1,678 s each on 16 vCPUs (AMD EPYC, Intel Xeon).", "r²SCAN response to a field in VASP, 4 runs (99 to 101 atoms): 1,383 to 2,511 s each on 16 vCPUs (AMD EPYC).", "r²SCAN+rVV10 force constants in VASP, 4 runs (99 to 101 atoms): 1,181 to 2,147 s each on 16 vCPUs (AMD EPYC).", "r²SCAN+rVV10 elastic constants in VASP, 6 runs (99 to 101 atoms): 1,684 to 2,559 s each on 16 vCPUs (AMD EPYC, Intel Xeon).", "HSE06 levels in VASP, 4 runs (99 to 101 atoms): 265 to 499 s each on 16 vCPUs (AMD EPYC).", "r²SCAN optical spectrum in VASP, 4 runs (99 to 101 atoms): 1,210 to 1,744 s each on 16 vCPUs (AMD EPYC, Intel Xeon)."]}